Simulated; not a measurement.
{"formula": "CuAs2O4", "space_group": "P4_2/mbc", "property": "formation and cohesive energy", "units": {"formation energy": "eV per atom", "cohesive energy": "eV per atom"}, "notes": ["The measured volume is a single paper's, mostly at room temperature, and other papers' can differ from it by 1 or 2%.", "These energies are for 0 K, without zero-point motion, and without spin–orbit coupling unless their method names it.", "The starting structure is a measured one from the Crystallography Open Database, with 28 atoms in the primitive cell.", "The ground states with a U are in r²SCAN+U (U = 3 eV on Cu).", "Each ground state has the lowest of a few collinear magnetic orders, which needn't be the real crystal's.", "A method without structure_from relaxed the crystal itself. Its time sums all of its runs on this crystal, with any search of magnetic orders. A method with structure_from starts from that ground state, whose runs its time leaves out, and so does one with relaxed_again_from, which then relaxes the crystal by its own method. Runs on elements and free atoms, which many crystals share, are mostly left out too. Machines differ, so like runs' times can differ severalfold. K-points are counted before symmetry."], "calculated": {"the local density approximation": [{"method": "LDA", "program": "our DFT code", "notes": ["Its PAW files were made for PBE, and in tests two programs' LDA formation energies typically differed by 0.01 eV per atom, and by 0.02 in oxides."], "values": {"formation energy": -1.2}, "volume_above_measured_percent": -4.9, "magnetic_order": "antiferromagnetic, undecided", "vCPU_hours": 3.0, "longest_run": "Our DFT code, LDA single point with band energies (56 atoms, 64 k-points, bands at 66 k-points, spin-polarised): 2.2 min on 16 vCPUs (Intel Xeon)"}], "GGAs": [{"method": "BLYP", "program": "our DFT code", "caution": "Some of these results are doubtful; see the notes after them.", "values": {"formation energy": -1.045}, "volume_above_measured_percent": 37.5, "magnetic_order": "antiferromagnetic", "vCPU_hours": 3.6, "longest_run": "Our DFT code, BLYP relaxation (56 atoms, 3×3×3 k-mesh, spin-polarised, 10 steps): 1.8 min on 16 vCPUs (AMD EPYC)", "notes_on_the_results": {"notes": ["Its relaxation moved far from the starting structure, so its bonding may differ from the real crystal's."]}}, {"method": "PBE", "program": "our DFT code", "values": {"formation energy": -0.995}, "volume_above_measured_percent": 15.2, "magnetic_order": "antiferromagnetic", "vCPU_hours": 3.2, "longest_run": "Our DFT code, PBE relaxation (28 atoms, 54 k-points, spin-polarised, 9 steps): 2.4 min on 16 vCPUs (Intel Xeon)"}, {"method": "PBEsol", "program": "our DFT code", "values": {"formation energy": -1.017}, "volume_above_measured_percent": 2.1, "magnetic_order": "antiferromagnetic", "vCPU_hours": 4.2, "longest_run": "Our DFT code, PBEsol single point with band energies (56 atoms, 64 k-points, bands at 66 k-points, spin-polarised): 5.0 min on 16 vCPUs (AMD EPYC)"}, {"method": "revPBE", "program": "our DFT code", "caution": "Some of these results are doubtful; see the notes after them.", "values": {"formation energy": -0.897}, "volume_above_measured_percent": 62.3, "magnetic_order": "antiferromagnetic", "vCPU_hours": 3.9, "longest_run": "Our DFT code, revPBE relaxation (56 atoms, 16 k-points, spin-polarised, 13 steps): 2.8 min on 16 vCPUs (Intel Xeon)", "notes_on_the_results": {"notes": ["Its relaxation moved far from the starting structure, so its bonding may differ from the real crystal's."]}}, {"method": "RPBE", "program": "our DFT code", "caution": "Some of these results are doubtful; see the notes after them.", "values": {"formation energy": -0.901}, "volume_above_measured_percent": 56.0, "magnetic_order": "antiferromagnetic", "vCPU_hours": 3.0, "longest_run": "Our DFT code, RPBE single point (28 atoms, 24 k-points, spin-polarised, light settings): 89 s on 4 vCPUs (Intel Xeon)", "notes_on_the_results": {"notes": ["Its relaxation moved far from the starting structure, so its bonding may differ from the real crystal's."]}}], "GGAs with dispersion forces": [{"method": "BEEF-vdW", "program": "VASP 6.6.1", "values": {"formation energy": -1.003}, "volume_above_measured_percent": 16.2, "magnetic_order": "antiferromagnetic"}, {"method": "optB86b-vdW", "program": "VASP 6.6.1", "values": {"formation energy": -1.087}, "volume_above_measured_percent": 1.7, "magnetic_order": "ferromagnetic, undecided"}, {"method": "optB88-vdW", "program": "VASP 6.6.1", "values": {"formation energy": -1.134}, "volume_above_measured_percent": 3.1, "magnetic_order": "ferromagnetic, undecided"}, {"method": "PBE+D3", "program": "our DFT code", "values": {"formation energy": -0.965}, "volume_above_measured_percent": 3.2, "magnetic_order": "antiferromagnetic", "vCPU_hours": 3.5, "longest_run": "Our DFT code, PBE+D3 single point with band energies (56 atoms, 64 k-points, bands at 52 k-points, spin-polarised): 3.3 min on 16 vCPUs (AMD EPYC)"}, {"method": "rev-vdW-DF2", "program": "VASP 6.6.1", "values": {"formation energy": -1.078}, "volume_above_measured_percent": 2.9, "magnetic_order": "ferromagnetic, undecided"}, {"method": "revPBE+D3", "program": "our DFT code", "values": {"formation energy": -0.844}, "volume_above_measured_percent": 1.5, "magnetic_order": "ferromagnetic, undecided", "vCPU_hours": 3.1, "longest_run": "Our DFT code, revPBE+D3 relaxation (56 atoms, 64 k-points, spin-polarised, 4 steps): 99 s on 16 vCPUs (AMD EPYC)"}, {"method": "rVV10", "program": "VASP 6.6.1", "values": {"formation energy": -1.093}, "volume_above_measured_percent": 4.8, "magnetic_order": "antiferromagnetic, undecided"}, {"method": "vdW-DF-cx", "program": "VASP 6.6.1", "values": {"formation energy": -1.038}, "volume_above_measured_percent": 0.4, "magnetic_order": "ferromagnetic, undecided"}, {"method": "vdW-DF2", "program": "VASP 6.6.1", "values": {"formation energy": -1.149}, "volume_above_measured_percent": 14.8, "magnetic_order": "antiferromagnetic"}, {"method": "vdW-DF3-opt2", "program": "VASP 6.6.1", "values": {"formation energy": -1.104}, "volume_above_measured_percent": 1.7, "magnetic_order": "ferromagnetic, undecided"}], "meta-GGAs": [{"method": "LAK", "program": "VASP 6.6.1", "values": {"formation energy": -1.22}, "volume_above_measured_percent": 4.6, "magnetic_order": "ferromagnetic, undecided"}, {"method": "MS2", "program": "VASP 6.6.1", "values": {"formation energy": -1.115}, "volume_above_measured_percent": 2.6, "magnetic_order": "ferromagnetic"}, {"method": "revTPSS", "program": "VASP 6.6.1", "notes": ["In our tests this functional took one or more elements, which it isn't run on, to energies that seem too low by over 0.1 eV per atom. A compound could do the same."], "values": {"formation energy": -0.973}, "volume_above_measured_percent": 3.9, "magnetic_order": "ferromagnetic, undecided"}, {"method": "r²SCAN", "program": "our DFT code", "values": {"formation energy": -1.13, "cohesive energy": 4.13}, "volume_above_measured_percent": 1.6, "magnetic_order": "ferromagnetic", "vCPU_hours": 1.6, "longest_run": "Our DFT code, r²SCAN relaxation (56 atoms, 64 k-points, spin-polarised, 6 steps): 90 s on 16 vCPUs (AMD EPYC)", "notes_on_the_results": {"notes": ["Its formation energy is from fcc Cu (space group Fm-3m), black As (space group Cmce, not its usual form) and O₂ molecules."]}}, {"method": "r²SCAN", "program": "VASP 6.6.1", "values": {"formation energy": -1.127, "cohesive energy": 4.1}, "volume_above_measured_percent": 1.8, "magnetic_order": "ferromagnetic, undecided", "notes_on_the_results": {"notes": ["Its formation energy is from fcc Cu (space group Fm-3m), black As (space group Cmce, not its usual form) and O₂ molecules."]}}, {"method": "r²SCAN+D3", "program": "our DFT code", "values": {"formation energy": -1.128}, "volume_above_measured_percent": -1.3, "magnetic_order": "ferromagnetic", "vCPU_hours": 1.9, "longest_run": "Our DFT code, r²SCAN+D3 relaxation (56 atoms, 64 k-points, spin-polarised, 5 steps): 1.7 min on 16 vCPUs (Intel Xeon)"}, {"method": "r²SCAN+D4", "program": "our DFT code", "values": {"formation energy": -1.149}, "volume_above_measured_percent": -1.0, "magnetic_order": "ferromagnetic", "vCPU_hours": 2.3, "longest_run": "Our DFT code, r²SCAN+D4 relaxation (56 atoms, 64 k-points, spin-polarised, 5 steps): 2.8 min on 16 vCPUs (Intel Xeon)"}, {"method": "r²SCAN+rVV10", "program": "our DFT code", "values": {"formation energy": -1.16, "cohesive energy": 4.25}, "volume_above_measured_percent": -1.9, "magnetic_order": "ferromagnetic", "vCPU_hours": 2.2, "longest_run": "Our DFT code, r²SCAN+rVV10 single point (56 atoms, 64 k-points, spin-polarised): 1.7 min on 16 vCPUs (Intel Xeon)"}, {"method": "SCAN", "program": "VASP 6.6.1", "values": {"formation energy": -1.164}, "volume_above_measured_percent": 0.3, "magnetic_order": "ferromagnetic, undecided"}], "functionals with a Hubbard U": [{"method": "r²SCAN+U", "program": "our DFT code", "is_fitted_to_such_measurements": true, "notes": ["The reference energies of O₂, F₂, Cl₂ and each metal with a U, and most values of U, were fitted to measured formation enthalpies, which may have included this crystal's."], "values": {"formation energy": -1.22}, "volume_above_measured_percent": 0.9, "magnetic_order": "ferromagnetic, undecided", "vCPU_hours": 2.3, "longest_run": "Our DFT code, r²SCAN+U search for the lowest filling of the orbitals (28 atoms, 8 k-points, spin-polarised, light settings): 5.3 min on 4 vCPUs (Intel Xeon)", "notes_on_the_results": {"notes": ["Its formation energy is from Cu's fitted energy, black As (space group Cmce, not its usual form) and O₂'s fitted energy."]}}], "hybrid functionals": [{"method": "B3LYP", "program": "our DFT code", "values": {"formation energy": -1.142}, "volume_above_measured_percent": 15.8, "magnetic_order": "ferromagnetic, undecided", "vCPU_hours": 12, "longest_run": "Our DFT code, B3LYP single point (56 atoms, 4 k-points, spin-polarised): 8.0 min on 32 vCPUs (Intel Xeon)"}, {"method": "HSE06", "program": "our DFT code", "values": {"formation energy": -1.089}, "volume_above_measured_percent": 6.7, "magnetic_order": "ferromagnetic, undecided", "vCPU_hours": 11, "longest_run": "Our DFT code, HSE06 single point (56 atoms, 4 k-points, spin-polarised): 8.5 min on 32 vCPUs (Intel Xeon)"}, {"method": "HSE06+D3", "program": "our DFT code", "values": {"formation energy": -1.05}, "volume_above_measured_percent": -2.1, "magnetic_order": "ferromagnetic, undecided", "vCPU_hours": 13, "longest_run": "Our DFT code, HSE06+D3 single point (56 atoms, 4 k-points, spin-polarised): 13 min on 32 vCPUs (Intel Xeon)"}, {"method": "HSEsol", "program": "our DFT code", "values": {"formation energy": -1.13}, "volume_above_measured_percent": -0.9, "magnetic_order": "ferromagnetic, undecided", "vCPU_hours": 26, "longest_run": "Our DFT code, HSEsol relaxation (56 atoms, 4 k-points, spin-polarised, 8 steps): 22 min on 32 vCPUs (AMD EPYC)"}, {"method": "PBE0", "program": "our DFT code", "values": {"formation energy": -1.096}, "volume_above_measured_percent": 6.0, "magnetic_order": "ferromagnetic, undecided", "vCPU_hours": 12, "longest_run": "Our DFT code, PBE0 single point (56 atoms, 4 k-points, spin-polarised): 8.7 min on 32 vCPUs (AMD EPYC)"}, {"method": "r²SCAN0", "program": "our DFT code", "values": {"formation energy": -1.209}, "volume_above_measured_percent": -0.7, "magnetic_order": "ferromagnetic, undecided", "vCPU_hours": 10, "longest_run": "Our DFT code, r²SCAN0 single point (56 atoms, 4 k-points, spin-polarised): 5.7 min on 32 vCPUs (Intel Xeon)"}, {"method": "r²SCANh", "program": "our DFT code", "values": {"formation energy": -1.158}, "volume_above_measured_percent": 0.8, "magnetic_order": "ferromagnetic, undecided", "vCPU_hours": 7.7, "longest_run": "Our DFT code, PBEsol+U search for the lowest filling of the orbitals (28 atoms, 8 k-points, spin-polarised, light settings): 4.4 min on 4 vCPUs (Intel Xeon)"}]}, "without_a_value": [{"methods": ["AM05 in VASP"], "why": "It ran, and gave no value of this that we count. Its report says: Elemental O couldn't be calculated in AM05, so there is no formation energy."}, {"methods": ["r²SCAN-L in VASP"], "why": "Our set-up doesn't run it."}, {"methods": ["OFR2 in VASP"], "why": "Our set-up doesn't run it."}], "notes_on_the_results": {"notes_on_several_methods": [{"methods": ["r²SCAN", "r²SCAN+D3", "r²SCAN+D4", "r²SCAN+rVV10"], "note": "r²SCAN binds monovalent Cu in oxides too weakly against divalent Cu and the metal."}]}}